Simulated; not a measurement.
{"material": "amorphous SiO₂/largely crystalline HfO₂ with an oxide layer of 75% W and 25% Na", "family": "dipole layers between amorphous silica and largely crystalline hafnia", "design": {"dopant": "W", "codopant": "Na", "share": 25}, "added_cations_1e14_per_cm2": {"Na": 1.81, "W": 5.44}, "method": "Learned potentials made this structure. NEP89 quenched the two films, and PET-MAD relaxed them, and then, with every mass set to 25 u, melted the middle of the stack at 5000 K, held it at 3200 K for 4.5 ps, cooled it to 1400 K in 9 ps and then to 100 K, and relaxed it. r²SCAN at 500 eV (PAW, Γ point, dipole correction) then relaxed it for up to 12 steps, towards 0.12 eV/Å. Atoms tagged 0 stayed where the potentials put them, and those tagged 2 moved as one body. The undoped stacks' and crystalline oxides' values were calculated beforehand in the DFT code, with the same PAW files. A threshold shift is the vacuum step of a blank, which is the same stack with a layer of HfO₂, less this stack's.", "check_against_measurements": "This method missed its check: for six elements, differences between mean shifts were 0.32 V off, where 0.25 was allowed and predicting no change gives 0.44. That supports a large change's direction, and not its size. The other quantities are unchecked. No measured shift was compared for Na. No measured shift was compared for W.", "limits": "There is no silicon channel, gate metal or fixed charge, and the layer was put at the interface by hand. The potentials have no explicit long-range electrostatics. PET-MAD's energies favour large dipoles more than r²SCAN's do, so it probably exaggerates differences between layers. The slab's free faces can set its gap. The melt's height is fixed by an assumed volume for each oxide, which the added thickness mostly repeats.", "note": "This is one small glass. Its step scatters from glass to glass by 0.6 to 1.2 V, depending on the layer, so only the mean of many is a prediction. A state's shares are as the DFT code divides it among the atoms, and another division would give other shares.", "zero_of_the_shifts": "The blank only adds HfO₂ to HfO₂, which should shift nothing, yet its vacuum step lies 0.26 ± 0.05 V from that of the stack with no layer, for an unknown cause. So the zero of these shifts is unsure by about that much, and those from the blank were mostly more negative than the measured ones.", "threshold_shift_of_all_cells_V": {"mean": -0.614, "standard_error": 0.08, "cells": 126, "mean_from_the_stack_with_no_layer": -0.355}, "r2SCAN": {"vacuum_step_hafnia_less_silica_eV": -0.464, "slab_gap_eV": 0.614, "highest_filled_state_shares": {"O": 0.34, "Si": 0.0, "Hf": 0.07, "W": 0.58, "Na": 0.01}, "lowest_empty_state_shares": {"O": 0.36, "Si": 0.0, "Hf": 0.08, "W": 0.56, "Na": 0.0}, "threshold_shift_V": -1.158, "largest_force_left_eV_per_angstrom": 0.228, "dopants": {"Na": {"effective_coordination_number": 3.39, "oxygen_bond_angstrom": 2.313, "share_of_its_oxygens_on_Si": 0.25, "share_of_its_oxygens_on_Hf": 0.25}, "W": {"effective_coordination_number": 4.22, "oxygen_bond_angstrom": 1.827, "share_of_its_oxygens_on_Si": 0.0, "share_of_its_oxygens_on_Hf": 0.69}}, "Si_O_Si_bridges": 47, "oxygens_on_one_Si": 2, "O_O_bonds": 1}, "structure_from_the_learned_potentials": {"cell_angstrom": [10.5, 10.5, 30.0], "elements": "O Si O Si O O O Si Si Si Si O O O O O O O Si O O O O O O O O Si Si O O O Si Si Si Si O O O O O Si O Si Si O O Si O O O Si Si Si O O Si O O O O O O O O O O Si Si O O Si O O O O Hf O Hf O Hf O O O O O O O Hf O O O O Hf O Hf Hf Hf Hf Hf O O O O O O O O Hf Hf O O O O O O O O Hf Hf O O Hf O Hf O O Hf O Hf O Hf O O Hf O Hf O Hf Hf O Hf O O O O O O O W O W O O O O W O O W Na O W Na O W O O O O O", "tags": "111000110111011110001100110111010010110011110001111000000001000001000001122112111111121221121221221122221211112111222112122222222112112122121122111111111111111111111111111", "positions_angstrom": [[8.26, 5.464, 12.052], [3.452, 2.067, 11.944], [6.558, 2.355, 9.953], [8.991, 2.382, 6.321], [5.299, 9.043, 7.22], [9.316, 6.219, 5.235], [2.485, 0.955, 12.624], [8.894, 0.742, 11.449], [4.609, 7.704, 7.803], [1.968, 4.562, 11.443], [6.394, 2.36, 11.574], [1.749, 0.022, 10.286], [9.418, 9.768, 7.582], [10.405, 1.191, 11.891], [7.119, 5.31, 9.716], [2.794, 5.894, 12.041], [4.281, 5.25, 9.538], [3.86, 3.095, 8.108], [1.38, 1.75, 6.68], [6.755, 5.609, 5.227], [2.774, 3.488, 12.364], [4.693, 7.803, 9.41], [10.026, 8.776, 5.234], [5.055, 3.831, 5.968], [5.646, 6.399, 11.509], [8.769, 0.998, 9.851], [8.08, 2.36, 7.675], [4.441, 6.591, 10.438], [9.729, 5.699, 11.426], [10.099, 7.162, 12.033], [10.437, 7.407, 7.432], [7.686, 1.554, 12.178], [5.292, 5.45, 5.901], [2.692, 6.386, 6.252], [2.683, 0.935, 9.345], [8.342, 5.941, 8.861], [2.978, 7.013, 11.101], [9.657, 5.671, 9.801], [0.071, 2.704, 6.593], [8.96, 0.892, 5.616], [1.995, 4.331, 9.834], [1.268, 0.283, 11.81], [0.405, 4.686, 11.888], [10.086, 8.654, 11.437], [9.948, 10.167, 6.084], [8.339, 5.241, 7.42], [8.464, 3.611, 5.402], [7.532, 1.523, 8.943], [8.808, 9.623, 11.727], [0.831, 9.292, 12.278], [5.015, 1.766, 12.187], [4.161, 2.634, 6.586], [5.199, 0.071, 7.735], [8.218, 5.172, 5.801], [0.951, 0.298, 6.082], [2.693, 2.35, 5.914], [10.4, 7.28, 5.802], [2.547, 5.174, 7.345], [3.906, 0.121, 8.713], [10.332, 8.616, 9.843], [8.208, 7.57, 8.701], [5.4, 6.366, 7.268], [3.919, 6.022, 5.218], [6.625, 0.3, 8.442], [1.715, 1.569, 8.243], [3.282, 2.041, 10.347], [4.995, 1.237, 6.609], [9.597, 8.398, 8.432], [3.162, 4.442, 8.673], [3.12, 7.67, 7.146], [1.366, 6.71, 5.4], [6.823, 5.284, 11.315], [2.141, 4.215, 19.31], [1.834, 9.726, 24.778], [1.835, 6.228, 24.782], [8.018, 6.288, 20.834], [3.852, 4.393, 20.733], [1.832, 2.726, 24.779], [6.51, 9.762, 19.226], [10.209, 5.1, 18.918], [3.957, 0.941, 20.742], [8.553, 6.068, 16.974], [5.302, 2.745, 21.13], [5.141, 4.444, 19.243], [9.048, 9.741, 17.508], [4.239, 4.478, 22.769], [5.169, 1.109, 14.876], [9.488, 4.484, 22.768], [2.984, 7.977, 24.354], [5.332, 0.969, 19.346], [0.038, 9.701, 21.092], [9.492, 7.976, 22.769], [2.685, 8.002, 19.004], [2.981, 0.977, 24.351], [6.76, 0.979, 22.965], [1.411, 6.282, 19.366], [0.398, 9.726, 23.249], [5.649, 6.228, 23.253], [3.974, 8.003, 20.745], [9.188, 7.972, 20.618], [9.485, 0.983, 22.766], [1.514, 4.478, 22.964], [9.525, 9.73, 24.717], [9.523, 2.731, 24.718], [5.144, 8.086, 19.043], [9.527, 6.228, 24.724], [5.493, 6.285, 17.395], [2.828, 6.216, 20.798], [1.307, 9.661, 19.404], [9.08, 4.594, 20.669], [6.764, 4.48, 22.963], [2.776, 9.723, 20.837], [0.142, 2.807, 20.901], [10.19, 7.885, 15.838], [4.235, 0.978, 22.768], [7.086, 6.228, 24.782], [4.276, 9.729, 24.726], [5.91, 10.034, 17.271], [6.462, 2.777, 19.365], [8.23, 0.979, 24.35], [5.354, 9.64, 21.072], [4.276, 6.226, 24.722], [8.235, 7.977, 24.353], [1.519, 7.978, 22.963], [2.981, 4.476, 24.353], [7.082, 2.73, 24.78], [6.766, 7.977, 22.964], [5.645, 2.729, 23.252], [7.085, 9.727, 24.779], [9.067, 0.949, 20.67], [10.484, 0.869, 19.184], [5.647, 9.727, 23.254], [0.408, 2.887, 17.92], [8.023, 9.717, 20.66], [0.396, 2.728, 23.25], [5.365, 6.32, 21.032], [8.233, 4.479, 24.352], [1.51, 0.977, 22.962], [9.33, 1.223, 17.214], [0.398, 6.229, 23.253], [7.847, 1.155, 18.875], [6.501, 6.152, 19.292], [4.241, 7.984, 22.772], [4.272, 2.728, 24.721], [0.108, 1.004, 15.668], [2.459, 1.106, 19.134], [0.123, 7.935, 19.156], [8.683, 3.18, 16.714], [8.079, 2.748, 20.852], [8.734, 8.064, 16.776], [3.839, 8.163, 16.126], [1.35, 2.524, 19.49], [2.844, 1.656, 16.178], [7.695, 4.481, 19.057], [5.925, 2.542, 17.316], [0.376, 4.888, 16.025], [6.116, 1.057, 16.286], [2.75, 2.632, 20.991], [1.558, 9.81, 17.402], [9.619, 4.622, 17.17], [1.197, 7.76, 14.045], [2.218, 9.733, 14.617], [3.983, 7.257, 17.544], [2.53, 3.892, 16.29], [6.284, 3.918, 11.958], [1.773, 0.294, 15.9], [7.75, 7.865, 18.807], [7.845, 0.979, 15.819], [7.49, 8.314, 15.649], [2.647, 6.006, 17.534], [0.111, 6.194, 21.093]]}, "structure_after_r2SCAN": {"cell_angstrom": [10.5, 10.5, 30.0], "elements": "O Si O Si O O O Si Si Si Si O O O O O O O Si O O O O O O O O Si Si O O O Si Si Si Si O O O O O Si O Si Si O O Si O O O Si Si Si O O Si O O O O O O O O O O Si Si O O Si O O O O Hf O Hf O Hf O O O O O O O Hf O O O O Hf O Hf Hf Hf Hf Hf O O O O O O O O Hf Hf O O O O O O O O Hf Hf O O Hf O Hf O O Hf O Hf O Hf O O Hf O Hf O Hf Hf O Hf O O O O O O O W O W O O O O W O O W Na O W Na O W O O O O O", "tags": "111000110111011110001100110111010010110011110001111000000001000001000001122112111111121221121221221122221211112111222112122222222112112122121122111111111111111111111111111", "positions_angstrom": [[8.26, 5.485, 12.029], [3.475, 2.037, 11.965], [6.552, 2.329, 9.972], [8.991, 2.382, 6.321], [5.299, 9.043, 7.22], [9.316, 6.219, 5.235], [2.527, 0.911, 12.641], [8.922, 0.726, 11.46], [4.609, 7.704, 7.803], [1.942, 4.509, 11.427], [6.414, 2.35, 11.603], [1.758, 0.032, 10.294], [9.418, 9.768, 7.582], [10.434, 1.181, 11.885], [7.105, 5.327, 9.708], [2.786, 5.849, 12.004], [4.28, 5.249, 9.528], [3.86, 3.095, 8.108], [1.38, 1.75, 6.68], [6.755, 5.609, 5.227], [2.757, 3.451, 12.332], [4.676, 7.802, 9.408], [10.026, 8.776, 5.234], [5.055, 3.831, 5.968], [5.631, 6.392, 11.508], [8.777, 0.992, 9.854], [8.08, 2.36, 7.675], [4.442, 6.584, 10.434], [9.734, 5.685, 11.412], [10.152, 7.134, 11.97], [10.437, 7.407, 7.432], [7.726, 1.565, 12.171], [5.292, 5.45, 5.901], [2.692, 6.386, 6.252], [2.688, 0.937, 9.355], [8.342, 5.941, 8.861], [2.96, 6.983, 11.082], [9.655, 5.64, 9.78], [0.071, 2.704, 6.593], [8.96, 0.892, 5.616], [1.993, 4.298, 9.815], [1.292, 0.267, 11.834], [0.385, 4.635, 11.855], [10.132, 8.643, 11.451], [9.948, 10.167, 6.084], [8.339, 5.241, 7.42], [8.464, 3.611, 5.402], [7.537, 1.519, 8.958], [8.848, 9.611, 11.726], [0.884, 9.272, 12.283], [5.038, 1.782, 12.26], [4.161, 2.634, 6.586], [5.199, 0.071, 7.735], [8.218, 5.172, 5.801], [0.951, 0.298, 6.082], [2.693, 2.35, 5.914], [10.4, 7.28, 5.802], [2.547, 5.174, 7.345], [3.906, 0.121, 8.713], [10.342, 8.623, 9.833], [8.208, 7.57, 8.701], [5.4, 6.366, 7.268], [3.919, 6.022, 5.218], [6.625, 0.3, 8.442], [1.715, 1.569, 8.243], [3.338, 2.01, 10.36], [4.995, 1.237, 6.609], [9.597, 8.398, 8.432], [3.162, 4.442, 8.673], [3.12, 7.67, 7.146], [1.366, 6.71, 5.4], [6.823, 5.291, 11.315], [3.407, 3.346, 19.298], [3.081, 8.828, 24.638], [3.082, 5.33, 24.642], [9.327, 5.349, 20.672], [5.094, 3.49, 20.582], [3.08, 1.828, 24.638], [7.823, 8.857, 19.141], [11.461, 4.321, 18.827], [5.178, 0.065, 20.586], [9.937, 5.228, 16.877], [6.563, 1.854, 20.993], [6.429, 3.539, 19.102], [10.381, 8.821, 17.294], [5.486, 3.58, 22.628], [6.461, 0.007, 14.668], [10.736, 3.586, 22.627], [4.232, 7.079, 24.213], [6.625, 0.06, 19.246], [1.349, 8.79, 20.963], [10.74, 7.078, 22.629], [4.005, 7.1, 18.851], [4.228, 0.078, 24.21], [8.007, 0.081, 22.825], [2.714, 5.343, 19.244], [1.646, 8.828, 23.108], [6.897, 5.33, 23.112], [5.269, 7.106, 20.593], [10.494, 7.058, 20.453], [10.733, 0.085, 22.626], [2.761, 3.58, 22.824], [10.772, 8.832, 24.576], [10.77, 1.833, 24.578], [6.441, 7.181, 18.907], [10.774, 5.33, 24.584], [6.801, 5.414, 17.248], [4.132, 5.353, 20.704], [2.626, 8.781, 19.225], [10.404, 3.623, 20.49], [8.011, 3.581, 22.822], [4.076, 8.816, 20.685], [1.328, 1.96, 20.826], [11.468, 7.037, 15.525], [5.482, 0.08, 22.628], [8.333, 5.33, 24.641], [5.523, 8.831, 24.586], [7.184, 9.082, 17.168], [7.715, 1.862, 19.213], [9.478, 0.08, 24.21], [6.66, 8.722, 20.956], [5.523, 5.328, 24.581], [9.482, 7.079, 24.212], [2.766, 7.079, 22.822], [4.229, 3.578, 24.212], [8.33, 1.832, 24.639], [8.013, 7.078, 22.824], [6.893, 1.831, 23.112], [8.332, 8.829, 24.639], [10.419, 0.08, 20.504], [11.782, -0.129, 18.959], [6.894, 8.829, 23.113], [1.071, 2.01, 18.094], [9.344, 8.847, 20.556], [1.643, 1.83, 23.109], [6.676, 5.437, 20.896], [9.48, 3.58, 24.212], [2.757, 0.079, 22.821], [10.518, 0.38, 17.099], [1.645, 5.331, 23.112], [9.121, 0.202, 18.733], [7.828, 5.25, 19.163], [5.488, 7.086, 22.631], [5.52, 1.83, 24.58], [1.445, 0.248, 15.671], [3.834, 0.227, 18.849], [1.441, 7.06, 19.008], [9.854, 2.312, 16.391], [9.292, 1.819, 20.681], [10.071, 7.159, 16.549], [5.112, 7.256, 15.944], [2.625, 1.506, 19.364], [4.208, 0.822, 15.992], [8.993, 3.551, 18.852], [7.161, 1.555, 17.139], [1.716, 3.809, 16.091], [7.364, 0.059, 16.122], [4.038, 1.722, 20.892], [2.978, 8.888, 17.176], [10.848, 3.617, 17.111], [2.169, 7.384, 13.704], [3.397, 9.117, 14.277], [5.29, 6.384, 17.39], [3.969, 2.98, 16.602], [6.3, 3.917, 11.944], [3.096, -0.504, 15.748], [9.033, 7.006, 18.743], [9.086, 0.018, 15.647], [8.784, 7.406, 15.466], [3.98, 5.118, 17.418], [1.409, 5.338, 20.992]]}, "run_times": ["melt and quench of 2 cells with the learned potential PET-MAD, 64 runs (171 atoms): 2,325 to 6,696 s each on 4 vCPUs (AMD EPYC, Intel Xeon).", "r²SCAN relaxation, 127 runs (171 atoms): 141 to 1,203 s each on 16 vCPUs (AMD EPYC, Intel Xeon).", "HSE06 single point, 4 runs (171 atoms): 728 to 1,085 s each on 16 vCPUs (AMD EPYC, Intel Xeon)."]}